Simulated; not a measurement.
{"formula": "V(PO4)F", "space_group": "P-1", "property": "relaxed structure and formation energy", "method": {"name": "r²SCAN+U (U = 1 eV on V)", "program": "dft", "known_error": "On oxides and halides with a U in our tests, it missed measured formation enthalpies by 0.03 eV per atom and volumes by 1% on average. Its competing phases and elements may have used any of our builds. Put on one zero, their energies agreed within 0.13 meV per atom in nine of ten, but about one magnetic run in fifty ended in another state."}, "notes": ["A learned potential took the relaxation's first steps, and DFT finished it. No distortion of lower symmetry was looked for, except any that an order of spins or orbitals brings, so the crystal may be unstable against one.", "The hull is built from a list of measured and predicted phases of these elements, in the same method. Most of those were relaxed by a learned potential and then loosely by DFT, which in a few left the potential's cell as it was.", "The energies of the metals with a U, and of O₂, F₂ and Cl₂, each have a shift that is fitted to measured formation enthalpies.", "In our tests on fluorides of Cr and Co, the method favoured the metal's higher valence by about 0.2 eV per metal atom, which bears on the energy above the hull.", "A label such as V1 counts that element's sites, in the structure's order.", "The formation energy is relative to V's fitted energy, black P (measured enthalpies usually start from red P or else from white P, which lies higher), O₂'s fitted energy and F₂'s fitted energy.", "The relaxed crystal is itself among the listed phases, one from the Materials Project.", "In our tests on six oxides and oxyhalides of Ti or V with one d electron, the gap in r²SCAN with a U was 0.1 to 0.7 eV too narrow in three, but about 0.8 too wide in the three whose measured gaps are only 0.1 to 0.2 eV.", "r²SCAN+U can choose the wrong magnetic order, or give one to a crystal that really has none.", "A U can give moments to a compound with one d electron that really has none, as it does the metal SrVO₃, and VO₂, whose ions really pair."], "caution": "Some of these results are doubtful; see the notes after them.", "structure": {"cell": {"a": 5.107, "b": 5.133, "c": 7.234, "alpha": 108.01, "beta": 109.4, "gamma": 94.69}, "sites": [["V", "1a", 0, 0, 0], ["V", "1h", 0.5, 0.5, 0.5], ["P", "2i", 0.1221, 0.4253, 0.7613], ["O", "2i", 0.1614, 0.2696, 0.9123], ["O", "2i", 0.1745, 0.6616, 0.4092], ["O", "2i", 0.1874, 0.7447, 0.8867], ["O", "2i", 0.3436, 0.3708, 0.6592], ["F", "2i", 0.32, 0.1509, 0.2658]], "relaxed_in": "r²SCAN+U (U = 1 eV on V)", "before_relaxation": {"source": "a calculated one from the Alexandria database", "space_group": "P-1", "cell": {"a": 5.196, "b": 5.218, "c": 7.367, "alpha": 108.09, "beta": 109, "gamma": 94.71}, "sites": [["V", "1a", 0, 0, 0], ["V", "1h", 0.5, 0.5, 0.5], ["P", "2i", 0.115, 0.4201, 0.7584], ["O", "2i", 0.1594, 0.2585, 0.903], ["O", "2i", 0.18, 0.6651, 0.4061], ["O", "2i", 0.1804, 0.7354, 0.8868], ["O", "2i", 0.3317, 0.371, 0.6537], ["F", "2i", 0.3226, 0.1533, 0.2626]]}}, "values": {"formation_energy_eV_per_atom": -2.578, "energy_above_hull_meV_per_atom": 6, "band_gap_eV": 1.26, "gap_is_direct": true, "least_direct_gap_eV": 1.26, "density_g_per_cm3": 3.29, "volume_Å3_per_atom": 11.89, "magnetic_order": "ferromagnetic", "kind_of_order_is_decided_in_this_method": true, "net_moment_μB_per_formula_unit": 1.0, "dimensions_of_bonding": 3, "is_polar": false, "nearest_neighbours_Å": {"P–O": 1.51, "V–O": 1.84, "V–F": 1.94}, "neighbours": {"V1 and V2": "4 O at 1.84 to 1.93 Å and 2 F at 1.94 Å [VO₄F₂ octahedron]", "P": "4 O at 1.51 to 1.55 Å", "O1, O2, O3 and O4": "1 P at 1.51 to 1.55 Å and 1 V at 1.84 to 1.93 Å (P–O–V 137 to 148°)", "F": "2 V at 1.94 Å (140° apart)"}, "shortest_distances_of_other_pairs_Å": {"V–V": 3.64}, "lowest_mixture_of_other_formulas": [{"formula": "VP2O7", "space_group": "P-1", "share_of_atoms": 0.714, "formation_energy_eV_per_atom": -2.462, "structure_is_from": "Alexandria"}, {"formula": "VOF2", "space_group": "Cc", "share_of_atoms": 0.286, "formation_energy_eV_per_atom": -2.88, "structure_is_from": "our own calculations"}], "energy_above_that_mixture_meV_per_atom": 3}, "notes_on_the_results": {"notes": ["Through its 4 O and 2 F, each V shares corners with 2 V (V–F–V 140°) and 4 P. Through its 4 O, P shares corners with 4 V.", "The crystal lies 6 meV per atom above another structure of this formula, one from the Materials Project in space group C2/c. That structure has a formation energy of −2.584 eV per atom and 11.6 Å³ per atom, and is listed with 14 atoms in its primitive cell. On its own mesh of k-points, that structure's gap is 1.3 eV in r²SCAN+U (a full calculation may find another magnetic order, and a gap that differs by about 1 eV). The Materials Project or the COD lists a sample in that space group.", "Occupations of the d shells' natural orbitals, out of 1 for each spin, with U = 1 eV on V: V1, majority 0.98, 0.34, 0.25, 0.23, 0.21 and minority 0.30, 0.23, 0.19, 0.16, 0.10; V2, majority 0.98, 0.34, 0.26, 0.23, 0.22 and minority 0.30, 0.23, 0.18, 0.16, 0.10.", "The electrons with a U may settle in several states, and this is the lowest that a search found in this cell.", "The band gap is direct, at Γ. Both edges of the gap belong to the majority spin. The valence bands are as high at a point near k = (−0.09, 0.16, 0.01), to within 0.01 eV. Here k is in the reciprocal axes of the conventional cell."]}, "run_times": {"relaxation_and_ground_state": ["The learned potential PET-OMat, first guess at the structure, which DFT may not use (14 atoms): 11 s on 4 vCPUs (AMD EPYC).", "r²SCAN+U single point, 26 runs (spin-polarised): from 8 s (14 atoms, 96 k-points, light settings) to 66 s (28 atoms, 168 k-points) on 16 vCPUs, summing to 7.8 min.", "r²SCAN+U single point, 3 runs (14 atoms, light settings): from 9 s (72 k-points) to 14 s (45 k-points, spin-polarised) on 4 vCPUs (AMD EPYC), summing to 35 s.", "r²SCAN+U search for the lowest filling of the orbitals, 2 runs (14 atoms, 18 k-points, spin-polarised, light settings): 14 to 36 s each on 4 vCPUs (AMD EPYC).", "r²SCAN+U relaxation (14 atoms, 72 k-points, spin-polarised, 11 steps): 25 s on 16 vCPUs (AMD EPYC).", "r²SCAN+U single point with band energies, 3 runs (14 atoms, 336 k-points, spin-polarised): from 25 s (bands at 23 k-points) to 29 s (bands at 215 k-points) on 16 vCPUs (AMD EPYC), summing to 80 s.", "Together these used 2.6 vCPU-hours."]}}